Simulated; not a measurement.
{"subject": "Diffusion of one V adatom on fcc Co(100)", "series": ["Adatoms on fcc Co(100), in which the adatom changes", "V adatoms on metals' fcc (100) faces, in which the substrate's metal changes"], "substrate": "The cell has Co₈₀ and one adatom, in 10.06 × 10.06 Å at 90°, and is 22.8 Å high. It was cut from the fcc crystal (a = 3.557 Å in RPBE), with close-packed rows along x, and its lowest 32 atoms are held. In RPBE the slab's moments of over 0.3 μB are all parallel. The clean slab was relaxed in each semilocal method, also from one random shake, which found nothing lower by over 0.02 eV. No other reconstruction was tried, whatever the real face does.", "method": {"RPBE": "Plane-wave PAW in the DFT code, with a cutoff of 420 eV (the middle of a smooth one), 3 × 3 k-points centred on Γ, Gaussian smearing of 0.15 eV extrapolated to zero, and a dipole correction. Spin is collinear, with a free moment. Each site and saddle is converged to 0.03 eV/Å on DFT's own forces, and each saddle's DFT curvature along its path is negative or nearly zero, unless a doubt says otherwise. Forces had an SCF tolerance of 1e-6 eV an atom, which is looser than the default. Each energy had the default, and the program's search for lower electronic states. In a magnetic slab that search keeps the order of the slab's moments.", "r²SCAN+rVV10": "Converged in the same way at its own lattice constant (-1.5%), with a cutoff of 510 eV. Its points began at RPBE's, and it had no search of its own for other sites or paths.", "search": "The learned potential PET-OMat-S v1.0.0, corrected to this case's 30 RPBE points, proposed the structures. From 5 unlike places it found 1 site and traced 1 path between sites, and 2 exchanges with one surface atom, of which DFT followed the lowest if it came within about 0.6 eV of the hops. Every energy here is DFT's, but which sites a saddle joins, and the stability of each point in other directions, rest on that corrected potential.", "left_out": "The energies have no zero-point or thermal part, and no spin–orbit coupling. The cell is neutral, and the surface has no defects but those named."}, "known_errors": ["Against 87 measured barriers on flat faces, mostly of metals, r²SCAN+rVV10's median error is 26% (0.08 eV), more often too high than too low, which misses our mark of 20%. Between cases that share an adatom or a substrate and differ by over 0.1 eV, it has the right order in 169 of 186 pairs, with a mean error of 47% of the mean difference. The measurements have errors too, and those of different laboratories sometimes differ severalfold. On the 67 that all three have, the median errors are 25% in r²SCAN+rVV10, 26% in PBEsol and 19% in RPBE.", "Against 26 measured adsorption energies of metal atoms, nearly all on metals, r²SCAN+rVV10's median error is 26% (0.53 eV; always guessing the measured median gives 15%), and it binds too strongly in 21. That misses our mark of 10%.", "A harder search from other starts, begun on another potential, was made for 24 random cases of this sort. It changed none of 31 barriers by over 0.03 eV, and 2 more had a value in only one of the searches. Rearranged structures are only met by chance, and it met one over 0.1 eV below the usual search's lowest in 1 of those cases. In one its lowest site was 1.6 eV (20%) higher.", "In 15 random cases on flat metals, two more layers with a finer k-mesh and more vacuum changed barriers by a mean of 0.01 eV (2% of their mean size) and at most 0.03 eV, and adsorption energies by a mean of 0.04 eV (1% or less of their mean size) and at most 0.14 eV. In 1 case the larger cell gave no barrier. In one more the two cells' lowest sites were unlike structures, 2.8 eV apart.", "In 11 random cases on flat metals, a wider cell changed barriers by a mean of 0.01 eV (3% of their mean size) and at most 0.07 eV, and adsorption energies by a mean of 0.04 eV (1% of their mean size) and at most 0.11 eV. In one more the two cells' lowest sites were unlike structures, 1.1 eV apart."], "meanings": "An adsorption energy is from the clean slab and the free atom, and is negative where the atom binds. A barrier for hopping is the highest saddle on the lowest route that was found from the adatom's lowest site to a copy of it, less that site's energy. A structure counts as rearranged, and not as a site, if an atom of the slab has left its place, or if the adatom lies over 2 Å below where it would touch the slab from above (by covalent radii).", "doubts": ["Some of these results are doubtful; see the notes after them."], "energies_eV": {"barrier for hopping, in the easiest direction": {"RPBE": 0.441, "r²SCAN+rVV10": 0.238}, "adsorption energy": {"RPBE": -4.059, "r²SCAN+rVV10": -3.677}}, "rates_per_second": {"about": "At 25, 100, 250 and 400 °C, for crossing one copy of that saddle from the site that its barrier counts from, by transition-state theory with no tunnelling or recrossing. Every method takes RPBE's prefactors, which treat the adatom alone, on a held slab, as a quantum harmonic oscillator. The prefactors haven't been checked against measurements, and an error of 0.1 eV in a barrier changes a rate 49-fold at 25 °C and 5.6-fold at 400 °C.", "hopping, in the easiest direction": {"prefactor": "3.3e12, 3.3e12, 3.3e12, 3.3e12 (from vibrations of 3.2, 3.2 and 5.1 THz at the site, and 3.0 and 5.3 THz across the saddle)", "RPBE": "1.2e5, 3.7e6, 1.9e8, 1.6e9", "r²SCAN+rVV10": "3.2e8, 2.0e9, 1.7e10, 5.5e10"}}, "routes_in_RPBE": {"barrier for hopping, in the easiest direction": "Routes of this height span the whole plane. On the corrected potential one of them has 1 move, of 2.5 Å, and advances by (-2.5, 0.0) Å."}, "sites_and_saddles_in_RPBE": {"lowest site": {"place": "a fourfold hollow", "nearest_neighbours_A": "4 Co at 2.35", "height_over_the_clean_slab's_outermost_atom_A": 1.53, "most_displaced_atom_of_the_slab": "Co, by 0.03 Å", "adatom's_Bader_charge_e": 0.64, "adatom's_Hirshfeld_moment_muB_along_the_top_layer's": -2.27, "change_in_the_work_function_eV": -0.53, "atoms_around_the_adatom_A": "V 0.00 0.00 0.00; Co -1.27 1.27 -1.51; Co 1.28 1.27 -1.51; Co 1.27 -1.28 -1.51; Co -1.27 -1.28 -1.51; Co 0.00 -0.01 -3.23; Co 0.00 2.50 -3.26; Co 2.51 -0.01 -3.25; Co -2.51 -0.01 -3.26; Co 0.00 -2.52 -3.25"}, "saddle of the hop": {"energy_over_the_lowest_site_eV": 0.441, "place": "a bridge", "nearest_neighbours_A": "2 Co at 2.18", "height_over_the_clean_slab's_outermost_atom_A": 1.66, "most_displaced_atom_of_the_slab": "Co, by 0.10 Å", "adatom's_Bader_charge_e": 0.62, "adatom's_Hirshfeld_moment_muB_along_the_top_layer's": -2.61, "change_in_the_work_function_eV": -0.53, "adatom's_rough_share_of_the_motion_along_the_path": 0.96, "atoms_around_the_adatom_A": "V 0.00 0.00 0.00; Co 0.00 -1.30 -1.74; Co 0.00 1.30 -1.74; Co 2.47 -1.24 -1.62; Co 2.47 1.24 -1.62; Co -2.47 1.24 -1.62; Co -2.47 -1.24 -1.62; Co 1.28 0.00 -3.40; Co -1.29 0.00 -3.40; Co 0.00 3.75 -1.66; Co 0.00 -3.75 -1.66"}, "saddle of the exchange, whose barrier isn't given": {"energy_over_the_lowest_site_eV": 0.714, "nearest_neighbours_A": "1 Co at 2.20, 1 Co at 2.23, 1 Co at 2.40, 1 Co at 2.46, 1 Co at 2.59", "height_over_the_clean_slab's_outermost_atom_A": 0.34, "most_displaced_atom_of_the_slab": "Co, by 1.45 Å, with its neighbours 1 V at 2.20, 1 Co at 2.22 Å", "adatom's_Bader_charge_e": 0.79, "adatom's_Hirshfeld_moment_muB_along_the_top_layer's": -1.83, "change_in_the_work_function_eV": 0.2, "adatom's_rough_share_of_the_motion_along_the_path": 0.1, "atoms_around_the_adatom_A": "V 0.00 0.00 0.00; Co -0.65 -2.08 0.34; Co -0.09 2.21 -0.28; Co 1.16 0.37 -2.07; Co -1.35 0.37 -2.03; Co 2.39 -0.95 -0.30; Co -2.64 -0.89 -0.29; Co 2.38 1.68 -0.32; Co 1.07 -2.19 -1.87; Co -2.56 1.70 -0.32; Co -1.35 -2.18 -1.99; Co 1.19 2.88 -2.17; Co -1.39 2.89 -2.16; Co -0.11 -0.93 -3.80; Co -0.02 -4.11 -0.30; Co -0.10 1.58 -3.85; Co 3.67 0.35 -1.96"}, "end of the exchange": {"nearest_neighbours_A": "1 Co at 2.41, 2 Co at 2.53, 3 Co at 2.55, 1 Co at 2.58, 2 Co at 2.59", "height_over_the_clean_slab's_outermost_atom_A": 0.13, "most_displaced_atom_of_the_slab": "Co, by 2.45 Å, with its neighbours 1 Co at 2.33, 2 Co at 2.36, 1 V at 2.41 Å", "place": "in the place of the atom that it pushed out", "adatom's_Bader_charge_e": 0.88, "adatom's_Hirshfeld_moment_muB_along_the_top_layer's": -1.82, "change_in_the_work_function_eV": -0.19, "atoms_around_the_adatom_A": "V 0.00 0.00 0.00; Co -1.36 -1.35 1.45; Co -0.03 2.52 -0.16; Co 2.52 -0.03 -0.16; Co 1.24 1.23 -1.86; Co -1.29 1.21 -1.84; Co 1.22 -1.29 -1.84; Co -1.29 -1.29 -1.82; Co -0.05 -2.59 -0.08; Co -2.59 -0.05 -0.08; Co 2.45 2.45 -0.12; Co -2.53 2.44 -0.13; Co 2.44 -2.53 -0.13; Co -0.03 -0.03 -3.62; Co -2.58 -2.58 -0.11"}}, "clean_surface": {"work_function_eV": {"RPBE": 4.36, "r²SCAN+rVV10": 4.43}, "top_layer's_d_band_centre_from_the_Fermi_level_eV": {"RPBE": {"Co": -1.45}}, "largest_Hirshfeld_moment_of_an_atom_muB": {"RPBE": 1.9, "r²SCAN+rVV10": 1.97}}, "free_atom": {"moment_muB": {"RPBE": 5.0, "r²SCAN+rVV10": 5.0}, "note": "Each is that method's lowest state, while the real atom has 3 unpaired electrons (by ASE's table)."}, "notes_on_the_results": {"doubts": ["At the saddle of the exchange an atom far from the adatom has moved by 1.2 Å, so its energy probably depends on the cell's size."]}, "run_times": ["r²SCAN+rVV10 relaxation of a bulk metal in the DFT code (1 atoms): 13 s on 8 vCPUs (AMD EPYC).", "r²SCAN+rVV10 relaxation of a clean slab (80 atoms): 447 s on 16 vCPUs (AMD EPYC).", "RPBE relaxation of a bulk metal in the DFT code (1 atoms): 6 s on 8 vCPUs (AMD EPYC).", "RPBE relaxation of a clean slab, 2 runs (80 atoms): 51 to 376 s each on 16 vCPUs (AMD EPYC, Intel Xeon).", "search for sites and paths on the learned potential PET-OMat-S v1.0.0 (81 atoms): 169 s on 8 vCPUs (AMD EPYC).", "RPBE single points that steer the search in the DFT code, 6 runs (81 atoms): 16 to 46 s each on one H100.", "search for sites and paths on the learned potential PET-OMat-S v1.0.0, corrected to the DFT points so far, 4 runs (81 atoms): 127 to 207 s each on 8 vCPUs (AMD EPYC, Intel Xeon).", "RPBE points that settle a minimum, and its search for lower states, in the DFT code, 2 runs (81 atoms): 44 to 53 s each on one H100.", "RPBE points that settle a saddle, and its search for lower states, in the DFT code, 4 runs (81 atoms): 44 to 61 s each on one H100.", "RPBE single point of a clean slab, with the search for lower states, in the DFT code (80 atoms): 361 s on 16 vCPUs (AMD EPYC).", "RPBE states of a free atom in the DFT code (1 atoms): 31 s on 8 vCPUs (AMD EPYC).", "RPBE single points for the adatom's vibrations in the DFT code, 2 runs (81 atoms): 28 to 29 s each on one H100.", "r²SCAN+rVV10 single point of a clean slab, with the search for lower states, in the DFT code (80 atoms): 563 s on 16 vCPUs (Intel Xeon).", "r²SCAN+rVV10 states of a free atom in the DFT code (1 atoms): 96 s on 8 vCPUs (AMD EPYC).", "r²SCAN+rVV10 points that settle a minimum, and its search for lower states, in the DFT code (81 atoms): 67 s on one H100.", "r²SCAN+rVV10 points that settle a saddle, and its search for lower states, in the DFT code, 3 runs (81 atoms): 78 to 186 s each on one H100."]}